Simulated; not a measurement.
{"formula": "Ti2TaAlC2", "space_group": "P6_3/mmc", "property": "optical response and colour of a metal", "method": {"name": "r²SCAN", "program": "dft", "known_error": "In our tests on 21 metals, its reflectance near 633 nm missed the measured one by 4 percentage points in the median, but by 19 to 28 in copper, TiN and AuAl₂, and in an earlier test by 38 in VN."}, "notes": ["The spectrum is that of independent particles, without local fields or spin–orbit coupling. The free electrons' damping isn't calculated, but taken as 0.1 eV. The transitions between bands are smeared by 0.1 eV, and their lifetimes, which would smooth peaks and dips, are left out.", "A reflectance is a flat surface's at normal incidence, and the colour is that of its mirror reflection in daylight. They and ε are means over polarisations. The film is free-standing and has that mean ε, and the sunlight is AM1.5G. The sphere is far smaller than the wavelength, and a value for a range is a mean over photon energy.", "The lowest plasmon is taken as the first energy at which ε₁ rises through zero with an ε₂ under 2, or under 5 if that zero is sharp. The strongest peak of energy loss can lie far higher. Over 8 eV ε₁ often grazes zero, so the plasmon can be many eV wide, and another zero could have counted. Its energy hasn't been tested against measurement."], "structure": {"cell": {"a": 3.102, "c": 18.639}, "sites": [["Ti", "4f", "1/3", "2/3", 0.1298], ["Ta", "2a", 0, 0, 0], ["Al", "2b", 0, 0, 0.25], ["C", "4f", "1/3", "2/3", 0.5716]], "relaxed_in": "r²SCAN", "starting_structure": "a calculated one from the Open Quantum Materials Database"}, "values": {"unscreened_plasma_energy_of_free_electrons_eV": 3.06, "polarisation_of_plasmon_and_onset": "none, as they are those of the mean ε", "lowest_plasmon_eV": 18.35, "interband_onset_eV": null, "reflectance_percent": {"450 nm": 48, "550 nm": 48, "633 nm": 51, "650 nm": 53}, "permittivity_at_633_nm": {"ε1": 1.6, "ε2": 19}, "interband_ε2": {"0.5 eV": 54, "0.75 eV": 34, "1 eV": 26, "1.25 eV": 24, "1.5 eV": 29, "2 eV": 17, "3 eV": 15, "5 eV": 12}, "colour_CIELAB": {"L*": 75, "a*": 0, "b*": 0, "C*": 0}, "sunlight_absorbed_by_an_opaque_piece_percent": 47, "daylight_through_a_10_nm_film_percent": 25, "width_of_hyperbolic_range_eV": 0.0, "absorption_of_a_small_sphere_in_water_um2_per_um3": {"400 to 700 nm": 13, "700 to 1350 nm": 4.8}, "mean_interband_ε2_from_800_to_2500_nm": 31}, "ground_state": {"method": "r²SCAN", "program": "dft", "energy_above_hull_meV_per_atom": 0, "magnetic_order": "none"}, "notes_on_the_results": {"notes": ["The free electrons' plasma energy is 3.06 eV (3.0 across c and 3.1 along c). The mean ε₁ first rises through zero at 0.80 eV, but with an ε₂ of 34 that is too damped to count as a plasmon. The lowest zero that is sharp, or has little loss, is the plasmon at 18.35 eV.", "The mean ε₂ of the transitions between bands is already over 1 at 0.3 eV, the lowest energy that is looked at, so no onset is given. A clear window, in which it stays under 1 just above the plasmon, is looked for only where the plasmon lies under 5 eV.", "At 633 nm, depending on the polarisation, it reflects 49% across c and 54% along c, a contrast of 5 points.", "The absorption of a small sphere of it in water has no strong, clear peak between 0.5 and 5 eV, but rises to 42 μm² per μm³ by 5 eV. The sphere's plasmon needs ε₁ near −3.5 and a small ε₂.", "From 4.87 eV to 5.50 eV, ε₁ is negative for one polarisation and positive for another, and that is the widest of several such stretches. But to count as hyperbolic it has to be larger in size than ε₂ in both, and no such range is 0.05 eV wide. Within that stretch it comes nearest at 5.29 eV, where ε is −1.0 + 11i across c and 1.1 + 11i along c."]}, "run_times": {"this_property": ["r²SCAN single point with independent-particle optics (12 atoms, 588 k-points, 130 bands, k·p interpolation between the k-points): 81 s on 4 vCPUs (AMD EPYC)."]}}